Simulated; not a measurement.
{"formula": "K2Mg2BiSb", "space_group": "P4mm", "property": "relaxed structure and formation energy", "method": {"name": "r²SCAN+rVV10", "program": "our DFT code"}, "notes": ["A learned potential took the relaxation's first steps, and DFT finished it. No distortion of lower symmetry was looked for, except any that an order of spins or orbitals brings, so the crystal may be unstable against one.", "The values with spin–orbit coupling rest on a further run, with no atom moved. All the others leave it out. In our tests on six compounds, our DFT code and VASP differed by 0.01 eV per atom on average in the coupling's effect on the formation energy.", "The hull is built from a list of measured and predicted phases of these elements, in the same method. Most of those were relaxed by a learned potential and then loosely by DFT, which in a few left the potential's cell as it was.", "Without spin–orbit coupling, which lowers free atoms of Tl, Pb, Bi and Po, the cohesive energy is too high.", "A label such as K1 counts that element's sites, in the structure's order.", "Our list of phases has no other structure of this formula, so none was compared.", "Without spin–orbit coupling, the gap in r²SCAN+rVV10 of a compound of Pb, Bi or Po can be far wider than the real one, as it is in PbTe and Bi₂Te₃.", "With spin–orbit coupling a gap in r²SCAN+rVV10 is usually too narrow, so it needn't be nearer the real one than the gap without."], "structure": {"cell": {"a": 4.837, "c": 8.251}, "sites": [["K", "1a", 0, 0, 0], ["K", "1b", 0.5, 0.5, 0.2964], ["Mg", "2c", 0.5, 0, 0.6533], ["Bi", "1a", 0, 0, 0.4445], ["Sb", "1b", 0.5, 0.5, 0.8524]], "relaxed_in": "r²SCAN+rVV10", "before_relaxation": {"source": "a calculated one from the Open Quantum Materials Database", "space_group": "P4mm", "cell": {"a": 4.876, "c": 8.406}, "sites": [["K", "1a", 0, 0, 0], ["K", "1b", 0.5, 0.5, 0.3002], ["Mg", "2c", 0.5, 0, 0.6547], ["Bi", "1a", 0, 0, 0.4456], ["Sb", "1b", 0.5, 0.5, 0.8535]]}}, "values": {"formation_energy_eV_per_atom": -0.681, "energy_above_hull_meV_per_atom": 1, "cohesive_energy_eV_per_atom": 2.48, "band_gap_eV": 1.42, "gap_is_direct": true, "least_direct_gap_eV": 1.42, "density_g_per_cm3": 3.94, "volume_Å3_per_atom": 32.17, "magnetic_order": "none", "formation_energy_with_spin_orbit_eV_per_atom": -0.668, "band_gap_with_spin_orbit_eV": 1.02, "least_direct_gap_with_spin_orbit_eV": 1.02, "dimensions_of_bonding": 3, "is_polar": true, "nearest_neighbours_Å": {"Mg–Sb": 2.92, "Mg–Bi": 2.97, "K–Bi": 3.63, "K–Sb": 3.63}, "neighbours": {"K1": "4 Sb at 3.63 Å, 1 Bi at 3.67 Å, 4 Mg at 3.75 Å and 4 K at 4.20 Å", "K2": "4 Bi at 3.63 Å, 1 Sb at 3.66 Å, 4 Mg at 3.81 Å and 4 K at 4.20 Å", "Mg": "2 Sb at 2.92 Å, 2 Bi at 2.97 Å, 4 Mg at 3.42 Å and 4 K (2 at 3.75 and 2 at 3.81 Å)", "Bi": "4 Mg at 2.97 Å and 5 K (4 at 3.63 and 1 at 3.67 Å)", "Sb": "4 Mg at 2.92 Å and 5 K (4 at 3.63 and 1 at 3.66 Å)"}, "lowest_mixture_of_other_formulas": [{"formula": "KMgBi", "space_group": "P4/nmm", "share_of_atoms": 0.5, "formation_energy_eV_per_atom": -0.622, "structure_is_from": "the Materials Project"}, {"formula": "KMgSb", "space_group": "P4/nmm", "share_of_atoms": 0.5, "formation_energy_eV_per_atom": -0.742, "structure_is_from": "the Materials Project"}], "energy_above_that_mixture_meV_per_atom": 1}, "notes_on_the_results": {"notes": ["The formation energy is relative to bcc K, hcp Mg, rhombohedral Bi and rhombohedral Sb.", "No moments survive from a start with parallel spins.", "The band gap is direct, at Γ. The valence bands are as high at Z, to within 0.01 eV."], "on_the_method": {"known_error": "On compounds with a large volume per atom in our tests, it missed measured formation enthalpies by 0.06 eV per atom and volumes by 1.7% on average. Its competing phases and elements may have used any of our builds. Put on one zero, their energies agreed within 0.13 meV per atom in nine of ten, but about one magnetic run in fifty ended in another state."}}, "run_times": {"relaxation_and_ground_state": ["The learned potential PET-MAD, first guess at the structure, which DFT may not use (6 atoms): 13 s on 4 vCPUs (AMD EPYC).", "Our DFT code, r²SCAN+rVV10 single point, 3 runs (6 atoms): from 7 s (36 k-points) to 14 s (75 k-points, spin-polarised) on 4 vCPUs (Intel Xeon), summing to 32 s.", "Our DFT code, r²SCAN+rVV10 relaxation (6 atoms, 75 k-points, 5 steps): 15 s on 4 vCPUs (Intel Xeon).", "Our DFT code, r²SCAN+rVV10 single point with band energies, 2 runs (6 atoms, 75 k-points): 12 s (bands at 12 k-points) and 16 s (bands at 59 k-points) on 4 vCPUs (Intel Xeon).", "Our DFT code, r²SCAN+rVV10+SOC single point with band energies (6 atoms, 36 k-points, bands at 11 k-points): 14 s on 4 vCPUs (Intel Xeon).", "Our DFT code, r²SCAN+rVV10+SOC single point with band energies (6 atoms, 36 k-points, with a search for the band edges over many further k-points): 8 s on 16 vCPUs (Intel Xeon).", "Together these used 8.9 vCPU-minutes."]}}